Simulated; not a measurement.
{"title": "F• taking H from (*Ge)₃GeH, on Ge(111), with one H on each top Ge atom", "sort": "abstraction by a radical", "process": "chemical etching, by neutral molecules or atoms in a vacuum, with no ions, light or solvent", "equation": "(*Ge)₃GeH + F(g) → (*Ge)₃Ge• + HF(g)", "notation": "A star marks an atom that is bound to the rest of the solid, a dot a dangling bond, and (g) one molecule or atom in the gas.", "surface": "Ge(111), with one H on each top Ge atom.", "molecules": ["F, fluorine atom"], "series": [{"series": "A radical takes an atom from the surface (the surface: Ge(111), with one H on each top Ge atom; the site: 1; the bond: to H; the atom's end groups: H; the atom's bonds to the solid: 3)", "what_changes": "the etchant", "here": "F"}, {"series": "A radical takes an atom from the surface (the etchant: F; the atom's end groups: H; the atom's bonds to the solid: 3; the kind of bond: an end group's)", "what_changes": "the surface and its site", "here": "Ge(111), with one H on each top Ge atom; site 1; (*Ge)₃GeH; bond to H"}], "method": {"slab": "The slab was cut from the bulk crystal, with 3 bilayers and an H-capped back. The lowest bilayer and its H are held. For this record DFT relaxed all but the 27 held atoms of the slab's 72 (Ge₅₄H₁₈), in a periodic cell of 12.00 by 12.00 Å at 120° (1.25 nm²) that is 25 Å high. The cell's sides and the held atoms' places were set beforehand, with our DFT code, another plane-wave PAW code.", "dft": "Plane-wave PAW DFT in VASP 6.6.1, with a cutoff of 500 eV, a 2×2 mesh of k-points shifted from Γ by 0.5 and 0.5 of a step, Gaussian smearing of 0.01 eV and a dipole correction. Each gas is one molecule in a box, at the same cutoff. The PAW datasets are VASP's F_GW_new, Ge_GW, Ge_d and H_GW, whose projectors are applied in real space on slabs. Of an element's two, the one with the d shell as valence is for its atoms in the bonds that the search named, those that leave, those bound to N, O or F before the step, and a gas's. Structures were converged on r²SCAN+rVV10's own forces, to 0.03 eV/Å unless a doubt says otherwise, by our optimiser, in which a learned potential only chooses the next point. Each energy is then a single point from a fresh start, with its total moment held at a whole number. Where a closed shell on a slab had orbitals that polarise easily, or a narrow gap, a start with opposed moments was tried too, and a triplet if that won, if the gap was narrow or, in r²SCAN+rVV10, if one atom had filled and empty levels close together. A molecule with a small gap was tried at other total moments. Other methods began from r²SCAN+rVV10's moments, and on a slab kept an open shell's total. The lowest state is given, and that search can miss a lower one. The values in HSE06-D3(BJ), rev-vdW-DF2 and RPBE are such single points on r²SCAN+rVV10's structures, and not those methods' own minima or saddles. RPBE has no dispersion term, so can put a state that dispersion binds, as it does a large adsorbed molecule, far too high. Short launches in RPBE start each run, seed its spins, and print the charges of r²SCAN+rVV10's orbitals, which they then hold still. Their energies and forces, of which VASP can warn, aren't used. HSE06's exact exchange is on VASP's coarser grid (PRECFOCK = Fast), which by an estimate puts about 1% of such cases off by 0.02 to 0.05 eV, or over 10% of a small value.", "search": "Paths were searched with the potential PET-MAD (PET-MAD-S 1.6, learned from r²SCAN without spin), with D3(BJ) added. From 1 choice of reacting atoms it relaxed 107 poses with the bonds half made, tried to climb from 13 of them to saddles, and drove the bonds from 10 other starts, and found 13 paths, repeats included. One of the lowest paths was then tried in DFT. A lower path, or another reaction altogether, may exist. Any barrier between the gas and the path's start wasn't searched for in DFT. Beside those counts, a second search from 31 new starts, with another learned potential, offered DFT two further paths. The lowest product was also sought by a second search, from new starts.", "zero_point_terms": "They are harmonic, from the vibrations of 6 atoms at and around the reacting bonds, with all the others held. DFT's are from central differences of 0.03 Å, which soften the turning of an X–H, so that a free H₂'s or HF's reads up to about 200i cm⁻¹. "}, "known_errors": ["For five abstractions of H from silanes and germane by H or Br atoms in the gas, whose measured activation energies are 0.03 to 0.22 eV, r²SCAN+rVV10 and HSE06-D3(BJ) gave no barrier, and CCSD(T) on r²SCAN+rVV10's paths was 67% too low, so all missed our mark. These checks, and any counts of repeated searches, are from calculations in our DFT code, another code. The quickest 26 of 28 steps that were searched afresh in both codes had the same sort of outcome, though in one a search found only a part of the path. Their r²SCAN+rVV10 barriers and other energies differed by a mean 0.018 eV (under 2%), and by at most 0.05 eV but for two reaction energies (0.13 and 0.28 eV), whose searches probably found different products. The other 2 weren't compared.", "In a random 44 steps with a whole barrier, a harder search from another seed moved that by a mean 0.04 eV (3%), and lowered no highest saddle by over 0.05 eV, but in two it found only a barrier 0.3 or 0.5 eV (5 or 48%) higher. Of eight with a partial or stray path, it lowered one by 1.05 eV (75% of those barriers' mean). Of 11 with no barrier, it gave a saddle in one. ", "Energies are electronic ones, extrapolated to no smearing, with no zero-point, thermal or entropy terms and no spin–orbit coupling. They hold for this slab and coverage, and the slab's size wasn't varied for this case."], "doubts": ["Semilocal DFT spreads an unpaired electron too widely, which usually lowers a radical's barriers, and can remove them.", "Some of these results are doubtful; see the notes after them."], "reacting_bonds": {"mechanism_searched": "The radical takes H from Ge, and leaves with it.", "site_and_mechanism": "directly", "bonds_to_form": ["F73–H64"], "bonds_to_break": ["Ge46–H64"]}, "outcome": "No barrier was found along this path. DFT followed it downhill to the reacted state. It starts 0.71 eV below the reactants apart, with the gas's nearest atom 2.8 Å from one of the surface's. The step's largest rise is from the path's end to the products apart.", "values": [{"quantity": "barrier from the path's start to its end", "definition": "No saddle was found, in r²SCAN+rVV10. The other methods didn't test that.", "eV": {"r²SCAN+rVV10": 0.0}}, {"quantity": "largest rise", "definition": "Each method's own largest rise from one state to a later one, between the reactants and the products, among the states that it calculated. In r²SCAN+rVV10 it's from the path's end to the products apart.", "eV": {"r²SCAN+rVV10": 0.12, "HSE06-D3(BJ)": 0.0, "rev-vdW-DF2": 0.32, "RPBE": 0.13}, "agreement": "The slab's 3 methods with dispersion span 0.32 eV, or 267% of r²SCAN+rVV10's value.", "zero_point_term_to_add_eV": {"r²SCAN+rVV10": -0.03}}, {"quantity": "reaction energy", "definition": "The energy of the products apart less that of the reactants apart. It's negative where the step releases energy. The surface after was relaxed from this path's end, and may not be in its lowest form.", "eV": {"r²SCAN+rVV10": -2.82, "HSE06-D3(BJ)": -2.78, "rev-vdW-DF2": -3.12, "RPBE": -3.0}, "agreement": "The slab's 3 methods with dispersion agree on the sign, and span 0.34 eV, or 12% of r²SCAN+rVV10's value. RPBE, without dispersion, has the same sign as r²SCAN+rVV10.", "zero_point_term_to_add_eV": {"r²SCAN+rVV10": 0.05}}, {"quantity": "reaction energy before anything leaves", "definition": "The energy of the path's end less that of the reactants apart.", "eV": {"r²SCAN+rVV10": -2.94, "HSE06-D3(BJ)": -2.76, "rev-vdW-DF2": -3.44, "RPBE": -3.13}, "agreement": "The slab's 3 methods with dispersion agree on the sign, and span 0.68 eV, or 23% of r²SCAN+rVV10's value. RPBE, without dispersion, has the same sign as r²SCAN+rVV10.", "zero_point_term_to_add_eV": {"r²SCAN+rVV10": 0.08}}, {"quantity": "desorption energy of what leaves", "definition": "The energy of the products apart less that of the path's end. It includes the surface's relaxation afterwards, and no barrier to it was searched for.", "eV": {"r²SCAN+rVV10": 0.12, "HSE06-D3(BJ)": -0.02, "rev-vdW-DF2": 0.32, "RPBE": 0.13}, "agreement": "The slab's 3 methods with dispersion lie on both sides of zero, and span 0.34 eV, or 283% of r²SCAN+rVV10's value. RPBE, without dispersion, has the same sign as r²SCAN+rVV10.", "zero_point_term_to_add_eV": {"r²SCAN+rVV10": -0.03}}], "notes": ["A separate search over sites and conformers found no product of this equation alone that lies more than 0.05 eV below this path's.", "HSE06-D3(BJ)'s values, and any that build on them, are less sure for the path's end, where r²SCAN+rVV10's gap is under 0.3 eV, since exact exchange on so few k-points can open a false gap."], "states": {"about": "All of these are r²SCAN+rVV10's, unless a key names another method. An atom's number is its place in the cell, and a bonded neighbour is any atom within about 1.3 times the sum of the covalent radii, which at a saddle can be a mere contact. Energies count from the surface before the step, with any arriving gas far away. Stiff vibrations are the harmonic ones above 1300 cm⁻¹, of the atoms around the reacting bonds alone. An atom's moment is that within its Voronoi cell. A slab's gap and edges are those of the whole thin slab at its k-points, surface states and underside included, so they aren't the material's own. Those points omit Γ, so they can overstate even the slab's gap, and serve only to compare states. Where a molecule has no bound empty level, its LUMO is a state of its box. The dipole is the whole cell's, and is positive where its positive end is on top. Bader's charges are left out where their basins were doubtful, and on a slab with covalent bonds between like atoms, where their signs can mislead. Hirshfeld's are on another scale, and are usually several times smaller. ", "in_order": [{"state": "the surface before the step", "is": "a minimum", "lengths_Å": {"Ge46–H64": 1.54}, "stiff_vibrations_per_cm": [2041], "bonded_neighbours_Å": {"Ge46": "H64 1.54, Ge40 2.44, Ge39 2.44, Ge37 2.44", "H64": "Ge46 1.54"}, "hirshfeld_charges_e": {"Ge46": 0.05, "H64": -0.06}, "gap_eV": {"r²SCAN+rVV10": 1.49, "HSE06-D3(BJ)": 1.82}, "band_edges_from_the_vacuum_eV": {"r²SCAN+rVV10": {"highest_filled": -4.69, "lowest_empty": -3.21}, "HSE06-D3(BJ)": {"highest_filled": -4.88, "lowest_empty": -3.06}}, "dipole_e_Å": 0.0}, {"state": "the arriving gas", "is": "an atom of F", "bonded_neighbours_Å": {"F73": "none"}, "hirshfeld_charges_e": {"F73": 0.0}, "moments_muB": {"molecule": 1.0, "F73": 1.0}}, {"state": "the path's start", "is": "no minimum, but the point from which DFT's free relaxation began, as the potential's search placed it", "energy_eV": -0.71, "lengths_Å": {"F73–H64": 2.76, "Ge46–H64": 1.54}}, {"state": "the path's end", "is": "a minimum", "energy_eV": -2.94, "lengths_Å": {"F73–H64": 0.94, "Ge46–H64": 2.36}, "stiff_vibrations_per_cm": [3533], "bonded_neighbours_Å": {"Ge46": "Ge39 2.46, Ge37 2.46, Ge40 2.47", "H64": "F73 0.94", "F73": "H64 0.94"}, "hirshfeld_charges_e": {"Ge46": -0.02, "H64": 0.12, "F73": -0.21}, "moments_muB": {"cell": 1.0, "Ge46": 0.22}, "gap_eV": {"r²SCAN+rVV10": 0.0, "HSE06-D3(BJ)": 0.12}, "dipole_e_Å": -0.42}, {"state": "the surface after the step", "is": "a minimum", "bonded_neighbours_Å": {"Ge46": "Ge39 2.44, Ge40 2.44, Ge37 2.44"}, "hirshfeld_charges_e": {"Ge46": 0.01}, "moments_muB": {"cell": 1.0, "Ge46": 0.6}, "gap_eV": {"r²SCAN+rVV10": 0.58, "HSE06-D3(BJ)": 0.92}, "band_edges_from_the_vacuum_eV": {"r²SCAN+rVV10": {"highest_filled": -4.71, "lowest_empty": -4.13}, "HSE06-D3(BJ)": {"highest_filled": -4.88, "lowest_empty": -3.96}}, "dipole_e_Å": -0.03}, {"state": "the leaving gas", "is": "a molecule of HF", "lengths_Å": {"F73–H64": 0.92}, "stiff_vibrations_per_cm": [4052], "bonded_neighbours_Å": {"H64": "F73 0.92", "F73": "H64 0.92"}, "hirshfeld_charges_e": {"H64": 0.22, "F73": -0.22}, "homo_lumo_gap_eV": {"r²SCAN+rVV10": 9.72, "HSE06-D3(BJ)": 10.72}}]}, "structures": {"about": "Positions in Å of the reacting groups and the atoms that hold them, with the vacuum along +z. The minima and saddles are r²SCAN+rVV10's. The slab is periodic in its plane, so two bonded atoms may be printed a cell apart.", "the path's start": "Ge37 2.02 8.05 14.08; Ge39 4.01 4.61 14.08; Ge40 6.00 8.06 14.08; Ge46 4.01 6.91 14.91; H64 4.01 6.92 16.45; F73 4.02 7.10 19.20", "the path's end": "Ge37 2.07 8.05 14.09; Ge39 4.01 4.67 14.09; Ge40 5.95 8.05 14.09; Ge46 4.00 6.91 15.09; H64 4.02 8.10 17.13; F73 4.04 8.86 17.68"}, "notes_on_the_results": {"doubts": ["Off the path, the search met a minimum at -2.80 eV in r²SCAN+rVV10, in which bonds have already changed (Ge50–F73 formed). So there may be an easier way, and no value counts from it.", "In the path's end the slab has no gap over its k-points, as where a carrier spreads through it, so its total moment is only the one that was imposed. "]}, "run_times": ["search for the step's paths with the learned potential PET-MAD and D3(BJ) (73 atoms): 363 s on 16 vCPUs (AMD EPYC).", "starts for a second search with the learned potential PET-MAD and D3(BJ) (73 atoms): 145 s on 8 vCPUs (AMD EPYC).", "searches for saddles and their ends with a learned potential, and not DFT (73 atoms): 12 s on one shared H100.", "single points on a second search's paths with the learned potential PET-MAD and D3(BJ) (73 atoms): 103 s on 4 vCPUs (AMD EPYC).", "r²SCAN+rVV10 relaxation in VASP, with the learned potential PET-MAD choosing the steps, 6 runs (71 to 73 atoms): 393 to 5,850 s each on 32 vCPUs (AMD EPYC, Intel Xeon).", "r²SCAN+rVV10 single point in VASP, after a rough start in RPBE, 8 runs (71 to 73 atoms): 343 to 5,230 s each on 32 vCPUs (AMD EPYC, Intel Xeon).", "r²SCAN+rVV10 relaxation of a molecule in VASP, with the learned potential PET-MAD choosing the steps, 2 runs (1 to 2 atoms): 69 to 161 s each on 8 vCPUs (AMD EPYC, Intel Xeon).", "r²SCAN+rVV10 single point of a molecule in VASP, after a rough start in RPBE, 2 runs (1 to 2 atoms): 80 to 310 s each on 8 vCPUs (AMD EPYC).", "r²SCAN+rVV10 search for saddles and their ends in VASP, with the learned potential PET-MAD choosing the steps (73 atoms): 15,522 s on 32 vCPUs (AMD EPYC).", "search for the lowest product with the learned potential PET-MAD and D3(BJ) (73 atoms): 55 s on 16 vCPUs (Intel Xeon).", "first guesses at the step's saddles with the learned potential PET-MAD and D3(BJ) (73 atoms): 95 s on 16 vCPUs (Intel Xeon).", "relaxations with a learned potential, and not DFT (71 atoms): 2 s on one shared H100.", "checks of the proposed structures with the learned potential PET-MAD and D3(BJ) (73 atoms): 27 s on 8 vCPUs (AMD EPYC).", "rev-vdW-DF2 single point of a molecule in VASP, after a rough start in RPBE, 2 runs (1 to 2 atoms): 41 to 134 s each on 8 vCPUs (AMD EPYC).", "RPBE single point of a molecule in VASP, after a rough start in RPBE, 2 runs (1 to 2 atoms): 23 to 74 s each on 8 vCPUs (AMD EPYC).", "HSE06-D3(BJ) single point of a molecule in VASP, after a rough start in RPBE, 2 runs (1 to 2 atoms): 36 to 70 s each on 8 vCPUs (AMD EPYC).", "rev-vdW-DF2 single point in VASP, after a rough start in RPBE, 4 runs (71 to 73 atoms): 210 to 496 s each on 16 vCPUs (AMD EPYC, Intel Xeon).", "RPBE single point in VASP, after a rough start in RPBE, 4 runs (71 to 73 atoms): 208 to 451 s each on 16 vCPUs (AMD EPYC, Intel Xeon).", "HSE06-D3(BJ) single point in VASP, after a rough start in RPBE, 4 runs (71 to 73 atoms): 623 to 2,653 s each on 32 vCPUs (AMD EPYC, Intel Xeon).", "r²SCAN+rVV10 force constants by finite differences in VASP, 4 runs (71 to 73 atoms): 3,407 to 7,116 s each on 32 vCPUs (AMD EPYC, Intel Xeon).", "r²SCAN+rVV10 force constants by finite differences in VASP, 2 runs (1 to 2 atoms): 356 to 481 s each on 8 vCPUs (AMD EPYC)."]}